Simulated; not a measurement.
{"film": "amorphous In–Ga–Zn oxide (In:Ga:Zn = 3:2:1)", "defect": "an oxygen vacancy", "method": "Plane-wave PAW DFT in VASP 6.6.1, with the potentials In_d, Ga_d_GW, Zn, O and H, at 450 eV, in a periodic amorphous cell of about 72 metal atoms, made self-consistent at the one k-point (¼, ¼, ¼). Each run begins with a rough one in PBEsol, which in a charged cell gives a BRMIX warning, as it starts from neutral atoms. Every run is a single point at a structure that r²SCAN relaxed in our DFT code, in a cell that a learned potential had quenched. A defect's structure is a minimum from a search about one site. It needn't be the lowest there, nor its charge the stable one. The cell has one defect for about 100 O, and a uniform background cancels any charge. Its O are matched to the perfect film's by the least movement, which also names any vacant site, and a distance from the defect is from the nearest of that site and its H. The O K edge is the absorption of X-rays by one O's 1s electron, in the dipole approximation, as the mean of three polarisations. The cell is made self-consistent, without spin, with a whole 1s electron or half of one taken from that O and from the cell, in the meta-GGA r²SCAN or LAK. With that density held, the empty levels are found at four special k-points. A line's energy is its level, plus the cost in total energy of the whole hole in the same functional, plus one constant for each method, which puts crystalline ZnO's highest peak at 537.6 eV, the median of seven published spectra, which span 1.1 eV. Lines are Gaussians, 1 eV wide at half height, and there are no vibrations or excitations of a second electron. Everything is for 528 to 548 eV. The edge is where the cross-section first reaches 0.25 Mb, the mean energy is weighted by it, and a peak is a maximum that stands out by 3% of the highest. An initial-state shift is the depth of r²SCAN's 1s level with no hole, less the mean in the perfect cell. For that, the levels of the half of the atoms that lie furthest from the defect are aligned with the perfect cell's. The O is the hydroxyl's, or at a vacancy the one within 4 Å whose level the vacancy changes most, up or down. It's compared with the O at the same site of the perfect film. A film's spectrum would be the mean over all its O. In, Ga and Zn count as bonded to O within 2.65, 2.35 and 2.5 Å, and to H within 2.45, 2.2 and 2.25, and H to O within 1.3.", "film's_making": "The film is modelled by 8 cubic, periodic and stoichiometric cells of 174 atoms, with no surface and no hydrogen of their own. A learned potential cooled each from a melt, at 10 K/ps from 1,900 to 700 K, at no pressure. r²SCAN relaxed the cells to zero pressure, though a cube keeps a shear stress of about 1 GPa, and aged them: it put a vacancy (neutral, and +2) or a proton at each O, or a hydride beside each metal atom, relaxed, undid that and relaxed again, and kept any form that was over 0.04 eV lower with no O–O or metal–metal bond. A wider search can still find lower ones. A sputtered or ALD film isn't made so, and its structure may differ.", "known_errors": "At three sites in r²SCAN with a whole hole, a 3×3×3 mesh in place of the four k-points changed the cross-section by 1% on average, and moved the edge and peaks by at most 0.1 eV, though a faint peak can come or go. No larger cell was tried, and no second code has repeated a spectrum.", "lab_check": "Six measured peaks of crystalline β-Ga₂O₃, In₂O₃ and Mg(OH)₂ were compared with our nearest ones. On the scale that we had fixed beforehand, from the highest peaks of ZnO and MgO, r²SCAN's with a whole hole were 1.0 eV off on average, or 30% of the peaks' spacing, which misses our bar of 15%. That matched different peaks of MgO, so after seeing the spectra we set the scale here on ZnO alone. On it the miss is 0.5 eV (15%) with a whole hole in either functional, which is no fresh test. Half a hole does as well on the oxides, but gives no separate first peak in the hydroxide. The heights weren't checked, and we found no measured spectrum of a film like these or of a defect.", "series": "O K edges: oxygen vacancies in amorphous In–Ga–Zn oxide (In:Ga:Zn = 3:2:1)", "cell": {"name": "cell 1, site 154", "atoms_with_no_defect": "In36 Ga24 Zn12 O102", "side_Å": 13.07, "film's_density_g/cm³": 6.15}, "charge": "0", "metals_about_the_vacant_site_in_the_perfect_film": "In3Ga", "atoms_within_4_Å_of_the_defect_or_described_below,_by_their_numbers_in_this_cell,_xyz_in_Å": "the vacant site: 0.00 0.00 0.00; Ga 50: -0.48 1.31 -0.07; In 8: 1.69 -0.16 0.51; O 142: -1.11 0.62 -1.72; In 30: -0.89 -1.91 0.86; O 76: 1.17 -2.32 0.81; O 83: -2.51 -0.67 1.22; In 31: -0.48 -1.17 -2.60; O 166: -1.12 -2.48 -1.16; O 163: -1.81 2.17 1.02; O 130: 0.16 3.02 -0.40; O 78: 2.65 1.17 -0.98; O 101: 2.10 0.19 2.46; O 131: 1.57 -1.12 -2.66; Ga 55: 3.13 -0.31 -1.96; O 132: 3.46 -1.30 -0.34; In 2: -2.60 0.97 2.59; O 140: -0.20 -2.27 3.24; In 7: -2.85 1.57 -2.26; Zn 61: 0.97 1.04 3.74", "about_this_form": ["This form is a minimum in r²SCAN, but not in HSE06. Relaxing it in HSE06 in our DFT code led to another structure, with a move of 0.6 Å. All values here, HSE06's included, are at r²SCAN's structure."], "O": "atom 163", "is": "the most changed O within 4 Å", "neighbours_(and_how_many_O_each_metal_has)": "Ga at 1.92 Å (3 O), In at 2.13 Å (6 O), In at 2.16 Å (5 O)", "from_the_defect_Å": 3.0, "in_the_perfect_film": "Ga at 1.88 Å (4 O), In at 2.22 Å (6 O), In at 2.23 Å (6 O), In at 2.35 Å (6 O)", "moved_from_there_Å": 0.29, "initial-state_shift_in_r²SCAN_eV": 0.05, "of_which_the_change_from_the_perfect_film_eV": -0.37, "absorption_in_the_perfect_film": {"cross-section_in_Mb_at_every_0.5_eV_from_528_eV": {"r²SCAN, whole hole": "0.00 0.00 0.00 0.00 0.00 0.00 0.02 0.07 0.19 0.43 0.80 1.13 1.32 1.26 0.98 0.74 0.65 0.67 0.62 0.60 0.70 0.77 0.74 0.64 0.53 0.44 0.39 0.39 0.37 0.31 0.27 0.27 0.26 0.25 0.26 0.27 0.29 0.33 0.38 0.42 0.43", "r²SCAN, half a hole": "0.00 0.00 0.00 0.00 0.00 0.01 0.05 0.12 0.24 0.44 0.70 0.93 1.17 1.25 1.17 1.02 0.91 0.84 0.79 0.83 0.90 0.93 0.91 0.82 0.68 0.59 0.55 0.52 0.44 0.38 0.35 0.32 0.30 0.30 0.30 0.30 0.33 0.38 0.42 0.45 0.45", "LAK, whole hole": "0.00 0.00 0.00 0.00 0.00 0.00 0.02 0.08 0.21 0.45 0.82 1.14 1.30 1.25 0.97 0.71 0.61 0.62 0.58 0.56 0.65 0.72 0.70 0.61 0.51 0.43 0.38 0.37 0.37 0.31 0.27 0.26 0.25 0.25 0.26 0.28 0.29 0.33 0.38 0.41 0.42"}, "peaks_in_eV_(and_Mb)": {"r²SCAN, whole hole": "534.1 (1.33), 538.6 (0.78)", "r²SCAN, half a hole": "534.4 (1.25), 538.5 (0.93)", "LAK, whole hole": "534.1 (1.31), 538.6 (0.72)"}, "edge_eV": {"r²SCAN, whole hole": 532.16, "r²SCAN, half a hole": 532.02, "LAK, whole hole": 532.11}, "mean_energy_eV": {"r²SCAN, whole hole": 538.2, "r²SCAN, half a hole": 538.39, "LAK, whole hole": 538.17}}, "absorption_with_the_defect": {"cross-section_in_Mb_at_every_0.5_eV_from_528_eV": {"r²SCAN, whole hole": "0.00 0.00 0.00 0.00 0.00 0.02 0.08 0.22 0.48 0.82 0.99 0.99 0.88 0.68 0.54 0.59 0.72 0.73 0.65 0.64 0.67 0.73 0.66 0.54 0.48 0.42 0.39 0.39 0.40 0.39 0.35 0.32 0.32 0.32 0.31 0.32 0.36 0.39 0.42 0.48 0.51", "r²SCAN, half a hole": "0.00 0.00 0.00 0.00 0.02 0.06 0.16 0.31 0.54 0.80 1.00 1.07 0.96 0.72 0.62 0.76 0.89 0.86 0.81 0.79 0.83 0.85 0.76 0.68 0.61 0.54 0.51 0.50 0.50 0.46 0.41 0.39 0.37 0.35 0.35 0.38 0.40 0.42 0.47 0.52 0.54", "LAK, whole hole": "0.00 0.00 0.00 0.00 0.01 0.03 0.10 0.24 0.49 0.82 0.97 0.98 0.89 0.68 0.54 0.57 0.68 0.69 0.61 0.60 0.63 0.70 0.63 0.52 0.46 0.41 0.38 0.38 0.39 0.37 0.34 0.32 0.32 0.31 0.30 0.33 0.36 0.39 0.43 0.48 0.50"}, "peaks_in_eV_(and_Mb)": {"r²SCAN, whole hole": "533.2 (1.00), 536.2 (0.75), 538.5 (0.74)", "r²SCAN, half a hole": "533.5 (1.07), 536.1 (0.89), 538.3 (0.85)", "LAK, whole hole": "533.3 (0.98), 536.2 (0.71), 538.5 (0.70)"}, "edge_eV": {"r²SCAN, whole hole": 531.57, "r²SCAN, half a hole": 531.32, "LAK, whole hole": 531.52}, "mean_energy_eV": {"r²SCAN, whole hole": 538.43, "r²SCAN, half a hole": 538.45, "LAK, whole hole": 538.41}}, "change_from_the_perfect_film_eV": {"edge": {"r²SCAN, whole hole": -0.6, "r²SCAN, half a hole": -0.7, "LAK, whole hole": -0.59}, "mean energy": {"r²SCAN, whole hole": 0.23, "r²SCAN, half a hole": 0.06, "LAK, whole hole": 0.23}}, "run_times": ["r²SCAN ground state, with core levels and field gradients, in VASP, 2 runs (173 to 174 atoms): 627 to 734 s each on 16 vCPUs (AMD EPYC).", "r²SCAN single point with a core hole, and its absorption at that density, in VASP, 2 runs (173 to 174 atoms): 1,918 to 3,092 s each on 16 vCPUs (AMD EPYC).", "r²SCAN single point with half a core hole, and its absorption at that density, in VASP, 2 runs (173 to 174 atoms): 2,090 to 2,148 s each on 16 vCPUs (AMD EPYC, Intel Xeon).", "LAK single point with a core hole, and its absorption at that density, in VASP, 2 runs (173 to 174 atoms): 1,985 to 2,169 s each on 16 vCPUs (AMD EPYC, Intel Xeon).", "LAK ground state, with core levels and field gradients, in VASP, 2 runs (173 to 174 atoms): 559 to 875 s each on 16 vCPUs (AMD EPYC, Intel Xeon)."]}